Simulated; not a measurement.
{"formula": "La3RhAl", "space_group": "C2/m", "property": "plasma frequency and Fermi velocity", "method": {"name": "r²SCAN", "program": "The DFT code and BoltzTraP2 26.3.1", "known_error": "In our tests on 28 metals, its plasma frequencies missed the measured ones by 13% in the median and were mostly too high, most of all in the magnets Fe and FeSn, at 1.7 and 2.6 times the measured."}, "notes": ["BoltzTraP2 interpolated the bands from 1514 irreducible k-points. The sums over the Fermi surface are at 300 K, without spin–orbit coupling. The plasma frequency is Drude's, unscreened. All electrons are taken to have one mean free path λ, which isn't calculated. Correlations that make electrons heavier are left out."], "values": {"plasma_frequency_eV": 2.43, "rms_fermi_velocity_1e5_m_per_s": 2.95, "resistivity_times_mean_free_path_1e-16_ohm_m2": 26.4, "lowest_plasma_frequency_eV": 2.2, "highest_plasma_frequency_eV": 2.78, "resistivity_times_mean_free_path_along_best_axis_1e-16_ohm_m2": 21.0, "resistivity_times_mean_free_path_along_worst_axis_1e-16_ohm_m2": 30.8}, "structure": {"cell": {"a": 11.761, "b": 5.516, "c": 9.553, "beta": 111.39}, "sites": [["La", "4i", 0.1248, 0, 0.4189], ["La", "4i", 0.3502, 0, 0.8633], ["La", "4i", 0.3726, 0, 0.2337], ["Rh", "4i", 0.3943, 0, 0.5585], ["Al", "4i", 0.0865, 0, 0.941]], "relaxed_in": "r²SCAN", "starting_structure": "a calculated one from the Alexandria database"}, "ground_state": {"method": "r²SCAN", "program": "dft", "energy_above_hull_meV_per_atom": 69, "magnetic_order": "none"}, "notes_on_the_results": {"notes": ["The plasma frequency is 2.78 eV at 9° from a, 2.27 at 9° from the normal to the ab plane and 2.20 along b, with a root mean square of 2.43. On their own k-mesh, these sums have 0.75 states per eV and atom at the Fermi level.", "The resistivity times λ is 21.0 × 10⁻¹⁶ Ω m² at 10° from a, 29.9 at 10° from the normal to the ab plane and 30.8 along b, with a harmonic mean of 26.4."]}, "run_times": {"this_property": ["r²SCAN single point with band energies, 7 runs (10 atoms, 192 k-points): from 16 s (bands at 85 k-points) to 43 s (bands at 199 k-points) on 16 vCPUs, summing to 3.8 min.", "BoltzTraP2, band interpolation and Boltzmann transport, 4 runs (10 atoms, 7 bands): from 4 s (85 irreducible k-points) to 16 s (1,514 irreducible k-points) on 4 vCPUs (AMD EPYC), summing to 28 s.", "Together these used 62 vCPU-minutes."]}}